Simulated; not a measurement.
{"material": "amorphous Si₄₄Ta₃₂Zr₂₄ oxide", "nominal_atomic_percent": {"O": 68.35, "Si": 13.92, "Ta": 10.13, "Zr": 7.59}, "how_its_cells_were_made": "The learned potential PET-MAD-S 1.6 cooled 6 melts of about 99 atoms (starting temperature 4100 to 4500 K) at 91 to 99 K/ps, with its pressure corrected to DFT's, to 45% of their starting temperature, and then to 300 K in a few ps. VASP, in r²SCAN+rVV10 without spin, then relaxed each glass's atoms and volume at 0 K. Springs kept the hot anions from pairing. So fast a quench leaves more disorder than a real glass has, and the composition may really crystallise or unmix.", "cell": "Number 1 of 6. One cell's values scatter about the glass's.", "atoms_in_the_cell": {"O": 69, "Si": 14, "Ta": 10, "Zr": 8}, "structure": {"method": "A learned potential's quench, last relaxed in r²SCAN+rVV10 by our DFT code.", "cubic_cell_side_angstrom": 11.547, "positions_angstrom": {"O": [[1.67, 11.0, 0.68], [4.39, 3.2, 1.33], [6.64, 0.53, 2.07], [0.93, 4.4, 5.76], [5.11, 7.59, 4.38], [5.9, 5.11, 0.34], [1.67, 1.14, 7.22], [1.23, 10.86, 3.66], [3.17, 10.85, 6.01], [7.93, 9.96, 11.11], [6.53, 6.63, 6.63], [3.86, 8.61, 1.81], [8.84, 1.81, 0.42], [9.16, 1.79, 3.34], [0.44, 8.34, 2.35], [10.11, 5.77, 5.25], [8.26, 9.62, 8.54], [0.81, 10.23, 7.45], [10.21, 6.51, 2.82], [10.09, 6.17, 9.66], [9.27, 7.51, 7.0], [3.29, 3.46, 4.1], [2.87, 8.99, 4.14], [7.79, 5.62, 3.99], [6.06, 10.74, 9.37], [3.98, 0.52, 8.27], [5.01, 5.4, 2.84], [2.05, 2.07, 0.81], [0.54, 4.61, 2.61], [10.73, 0.87, 8.18], [11.43, 0.99, 1.83], [5.05, 7.6, 11.18], [0.13, 6.42, 7.31], [2.56, 4.34, 7.78], [7.77, 7.32, 11.36], [9.19, 8.76, 1.51], [2.34, 6.42, 1.63], [4.67, 10.21, 0.04], [3.93, 0.1, 2.38], [9.37, 4.94, 7.56], [7.67, 5.17, 9.63], [4.82, 5.62, 9.29], [4.1, 5.99, 6.26], [2.1, 6.15, 4.32], [11.41, 8.76, 4.83], [2.96, 9.95, 9.55], [11.48, 11.49, 5.65], [6.73, 9.29, 6.15], [4.41, 8.65, 7.34], [8.31, 0.51, 9.58], [1.94, 8.22, 6.42], [5.56, 10.69, 4.13], [6.88, 3.52, 2.11], [4.17, 1.23, 11.0], [0.7, 2.2, 4.2], [5.59, 3.86, 5.33], [6.46, 7.59, 8.85], [3.93, 1.88, 6.09], [1.15, 5.45, 9.98], [6.48, 8.85, 1.45], [2.85, 6.86, 8.45], [9.75, 3.5, 9.72], [3.25, 3.61, 10.58], [5.34, 1.77, 3.87], [0.11, 1.1, 10.79], [0.53, 8.01, 9.72], [9.89, 10.57, 3.42], [11.32, 6.51, 0.27], [8.88, 7.99, 4.26]], "Si": [[9.19, 6.38, 4.08], [3.19, 0.71, 6.88], [5.52, 4.32, 1.7], [7.65, 10.62, 9.66], [0.92, 0.9, 0.61], [5.04, 8.8, 0.69], [11.54, 6.58, 10.2], [10.17, 6.15, 6.82], [7.88, 8.74, 0.61], [4.53, 2.74, 4.88], [5.36, 0.36, 3.09], [9.2, 4.89, 9.17], [3.47, 2.5, 0.19], [0.29, 0.27, 7.22]], "Ta": [[4.84, 6.9, 7.73], [1.26, 9.78, 5.36], [10.21, 8.81, 3.15], [6.41, 6.3, 10.53], [0.5, 6.43, 1.94], [4.33, 11.2, 9.95], [1.44, 3.85, 4.1], [7.61, 8.28, 7.39], [2.87, 5.0, 9.39], [7.93, 1.93, 1.97]], "Zr": [[1.86, 8.75, 8.46], [4.77, 9.4, 5.36], [2.56, 10.26, 2.26], [10.95, 0.75, 3.68], [6.0, 5.72, 4.84], [1.92, 6.03, 6.42], [9.93, 1.57, 9.96], [3.49, 7.06, 3.2]]}}, "density": {"method": "The volume that VASP's r²SCAN+rVV10 gave after the learned potential's quench.", "known_error": "It was 4% from the measured density (root mean square) in 45 oxide glasses and dense films.", "g_per_cm3": 4.35}, "thermal_conductivity": {"method": "Calculated by the harmonic theory of Allen and Feldman, in r²SCAN+rVV10 without spin, by our plane-wave PAW DFT code. That relaxed the cell's atoms again at its volume, to 0.003 eV/Å, and found its force constants by perturbation theory, at 500 eV and Γ. They were interpolated to 4×4×4 wavevectors, with the long-ranged forces of the Born charges. A mode's diffusivity sums its couplings to the others by the heat flux, and we gave that sum's delta function a Gaussian's standard deviation of 1.2 meV, which is four spacings of the lower half of the modes. The modes have Bose–Einstein statistics, and the structure is frozen at every temperature. Anharmonicity, the long free paths of sound waves, any electrons' heat and a film's interfaces are left out.", "known_error": "It usually reads low, and it failed its check on films. For about 55 bulk oxide glasses at room temperature, it gave a median 0.8 of the measured value, and 0.65 to 1.1 for eight in ten. About a quarter of those were measured as diffusivities, which we multiplied by our own heat capacities. For 19 oxide and nitride films the median was 0.8 too, but that range was 0.5 to 1.6, and it predicted the changes between one laboratory's films no better than assuming none. In–Zn and In–Ga–Zn oxides read 0.45 to 0.75, and no oxide of Hf or Zr could be checked. Other temperatures are nearly unchecked, and the cold values can be much lower still, as Si₃N₄'s was at 100 K.", "at_300_k_w_per_m_k": 0.579, "along_x_y_and_z_at_300_k_w_per_m_k": [0.571, 0.539, 0.627], "by_temperature_w_per_m_k": {"100 K": 0.324, "150 K": 0.425, "200 K": 0.492, "250 K": 0.541, "300 K": 0.579, "400 K": 0.632, "500 K": 0.666, "600 K": 0.688}}, "dielectric_response": {"method": "Perturbation theory in r²SCAN+rVV10 by our DFT code, on a shifted 2×2×2 mesh, with the ions' part from the harmonic modes at Γ. One soft mode can dominate that part in a cell.", "known_error": "These weren't themselves checked against measurements. In 356 oxide cells both constants were a median 2% above those of a method in VASP, whose static constant erred by about 25% against measured oxides. That one was 1.6 to 1.8 times too high for five of nine films with much La or Zr, and only 0.4 to 0.6 of the four highest measured constants, those of Nb₂O₅, SrTa₂O₆, LaLuO₃ and a bismuth borate.", "electronic_dielectric_constant": 3.02, "static_dielectric_constant": 8.24, "mean_born_charges_e": {"O": -2.05, "Si": 3.79, "Ta": 5.0, "Zr": 4.78}}, "run_times": ["r²SCAN+rVV10 relaxation, perturbation theory with a field and Allen–Feldman sums in our DFT code (101 atoms): 704 s on 16 vCPUs (AMD EPYC)."]}